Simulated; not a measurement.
{"formula": "HgI2Cl8", "space_group": "C2/c", "property": "orbital make-up of the electronic states", "method": {"name": "r²SCAN+rVV10, with Löwdin's projections of the states", "program": "our DFT code", "known_error": "In our tests on 61 crystals, our DFT code and VASP agreed within 0.05 eV on a centre and 1 point on a share nine times in ten, but another choice of orbitals often changes a share by 10 to 60% of itself, and typically moves a centre by 0.1 eV, or by 0.3 for an early metal's d and 0.7 for a metal's p."}, "notes": ["Our DFT code projects the states on free atoms' orbitals, made orthogonal by Löwdin's method, and our own script averages over energy, so counts and shares are approximate.", "A shell's centre is the mean energy of the middle 80% of its filled states, over all its element's atoms, and its marks are the means around their 10% and 90% points. Its count includes its share of the bonds, so a formally empty shell has one too.", "Energies are from the valence-band top, and states are counted down to −17 eV. A shell may have gaps between its marks, so its centre is a mean and needn't be a level. Weight in a distant band can pull a mark far out, and the centre too.", "The shares of the highest filled and the lowest empty state are means over any states that are degenerate with them. Those within 0.3 eV can differ, since a flatter band nearby can outweigh that state.", "The rest of the states lies in shells that aren't named, such as most elements' outer s, or in no orbital, as between the atoms. Most metals' empty p shells aren't projected on, so their neighbours' counts and shares take in part of that weight.", "These states are calculated without spin–orbit coupling, which would split Hg 5d and I 5p.", "The remaining notes are on the crystal's structure and ground state.", "The gap of a halide in r²SCAN+rVV10 is typically 25 to 35% too narrow, by our tests."], "caution": "The crystal's structure or ground state is in some doubt; see the notes after the results.", "structure": {"cell": {"a": 15.381, "b": 7.963, "c": 12.805, "beta": 122.55}, "sites": [["Hg", "4e", 0, 0.1653, 0.25], ["I", "8f", 0.2383, 0.5071, 0.4954], ["Cl", "8f", 0.0832, 0.1292, 0.4733], ["Cl", "8f", 0.086, 0.3768, 0.9707], ["Cl", "8f", 0.1419, 0.4023, 0.2738], ["Cl", "8f", 0.1517, 0.1008, 0.7844]], "relaxed_in": "r²SCAN+rVV10", "starting_structure": "a calculated one from the Alexandria database"}, "values": {"filled_shells": {"Hg 5d": {"electrons_per_atom": 9.9, "centre_eV": -5.56, "lower_mark_eV": -6.2, "upper_mark_eV": -3.7}, "I 5p": {"electrons_per_atom": 4.0, "centre_eV": null, "lower_mark_eV": null, "upper_mark_eV": -0.2}, "Cl 3p": {"electrons_per_atom": 5.4, "centre_eV": -2.0, "lower_mark_eV": -4.8, "upper_mark_eV": -0.7}}, "shares_within_0.3_eV_of_the_valence_band_top_percent": {"Cl 3p": 60, "I 5p": 37, "Hg 5d": 2, "the rest": 1}, "shares_within_0.3_eV_of_the_conduction_band_bottom_percent": {"I 5p": 48, "Cl 3p": 44, "the rest": 8}, "shares_of_the_highest_filled_state_percent": {"Cl 3p": 62, "I 5p": 34, "Hg 5d": 4, "the rest": 1}, "shares_of_the_lowest_empty_state_percent": {"I 5p": 46, "Cl 3p": 45, "the rest": 9}}, "ground_state": {"method": "r²SCAN+rVV10", "program": "our DFT code", "energy_above_hull_meV_per_atom": 27, "magnetic_order": "none"}, "notes_on_the_results": {"notes": ["Part of I 5p lies far down, among the s bands, which pull its lower mark down to −9.1 eV, and can pull its centre too, which comes out at −3.72 eV, so neither is given as a value.", "The remaining notes are on the crystal's structure and ground state.", "The crystal's relaxation moved far from the starting structure."]}, "run_times": {"this_property": ["Our DFT code, r²SCAN+rVV10 single point with density of states (22 atoms, 4×4×4 k-mesh, 8×8×8 k-mesh for the density of states): 1.9 min on 16 vCPUs (Intel Xeon)."]}}